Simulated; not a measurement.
{"formula": "TiPd2Au", "space_group": "P4/mmm", "property": "relaxed structure and formation energy", "method": {"name": "r²SCAN", "program": "dft", "known_error": "On alloys and other crystals with few anions or none in our tests, it missed measured formation enthalpies by 0.05 eV per atom and volumes by 1.5% on average. Its competing phases and elements may have used any of our builds. Put on one zero, their energies agreed within 0.13 meV per atom in nine of ten, but about one magnetic run in fifty ended in another state."}, "notes": ["A learned potential took the relaxation's first steps, and DFT finished it. No distortion of lower symmetry was looked for, except any that an order of spins or orbitals brings, so the crystal may be unstable against one.", "The values with spin–orbit coupling rest on a further run, with no atom moved. All the others leave it out.", "The hull is built from a list of measured and predicted phases of these elements, in the same method. Most of those were relaxed by a learned potential and then loosely by DFT, which in a few left the potential's cell as it was.", "In our tests the cohesive energies of 22 transition metals missed by 0.4 eV per atom on average, and a compound carries its elements' errors in proportion.", "The states at the Fermi level are averaged over about 0.1 eV.", "The formation energy is relative to ω-Ti (lower in r²SCAN than its usual form), fcc Pd (ferromagnetic in r²SCAN, unlike the real metal; the moments lower that metal by about 10 meV per Pd atom) and fcc Au.", "Our list of phases has no other structure of this formula, so none was compared."], "values": {"formation_energy_eV_per_atom": -0.517, "energy_above_hull_meV_per_atom": 59, "cohesive_energy_eV_per_atom": 4.59, "band_gap_eV": 0.0, "states_at_fermi_level_per_eV_per_atom": 0.52, "unenhanced_sommerfeld_coefficient_mJ_per_K2_per_mol_of_atoms": 1.23, "density_g_per_cm3": 12.03, "volume_Å3_per_atom": 15.79, "magnetic_order": "none", "formation_energy_with_spin_orbit_eV_per_atom": -0.519, "band_gap_with_spin_orbit_eV": 0.0, "states_at_fermi_level_with_spin_orbit_per_eV_per_atom": 0.53, "dimensions_of_bonding": 3, "is_polar": false, "nearest_neighbours_Å": {"Pd–Pd": 2.71, "Ti–Pd": 2.72, "Pd–Au": 2.79}, "neighbours": {"Ti": "8 Pd at 2.72 Å, 2 Au at 2.84 Å and 4 Ti at 3.33 Å", "Pd": "2 Pd at 2.71 and 2.97 Å, 4 Ti at 2.72 Å and 4 Au at 2.79 Å", "Au": "8 Pd at 2.79 Å and 2 Ti at 2.84 Å"}, "shortest_distances_of_other_pairs_Å": {"Au–Au": 3.33}, "lowest_mixture_of_other_formulas": [{"formula": "Ti2Pd4Au3", "space_group": "C2/m", "share_of_atoms": 0.562, "formation_energy_eV_per_atom": -0.52, "structure_is_from": "Alexandria"}, {"formula": "TiPd3", "space_group": "P6_3/mmc", "share_of_atoms": 0.25, "formation_energy_eV_per_atom": -0.658, "structure_is_from": "the Materials Project"}, {"formula": "TiPdAu", "space_group": "I4mm", "share_of_atoms": 0.188, "formation_energy_eV_per_atom": -0.63, "structure_is_from": "Alexandria"}], "energy_above_that_mixture_meV_per_atom": 59}, "structure": {"cell": {"a": 3.333, "c": 5.684}, "sites": [["Ti", "1a", 0, 0, 0], ["Pd", "2h", 0.5, 0.5, 0.2384], ["Au", "1b", 0, 0, 0.5]], "relaxed_in": "r²SCAN", "before_relaxation": {"source": "a calculated one from the Alexandria database", "space_group": "P4/mmm", "cell": {"a": 3.358, "c": 5.74}, "sites": [["Ti", "1a", 0, 0, 0], ["Pd", "2h", 0.5, 0.5, 0.2375], ["Au", "1b", 0, 0, 0.5]]}}, "notes_on_the_results": {"notes": ["No lower state came from starting with parallel or opposed spins."]}, "run_times": {"relaxation_and_ground_state": ["The learned potential PET-MAD, first guess at the structure, which DFT may not use (4 atoms): 7 s on 4 vCPUs (AMD EPYC).", "r²SCAN single point, 10 runs: from 5 s (4 atoms, 486 k-points, spin-polarised, light settings) to 23 s (8 atoms, 256 k-points, spin-polarised, light settings) on 4 vCPUs, summing to 2.2 min.", "r²SCAN relaxation (4 atoms, 576 k-points, 6 steps): 19 s on 4 vCPUs (Intel Xeon).", "r²SCAN relaxation (4 atoms, 3,136 k-points, 5 steps): 14 s on 16 vCPUs (Intel Xeon).", "r²SCAN single point with band energies (4 atoms, 720 k-points, bands at 292 k-points): 16 s on 4 vCPUs (Intel Xeon).", "r²SCAN single point with density of states (4 atoms, 2,250 k-points): 25 s on 4 vCPUs (Intel Xeon).", "r²SCAN+SOC single point with density of states (4 atoms, 2,250 k-points): 28 s on 16 vCPUs (Intel Xeon).", "Together these used 24 vCPU-minutes."]}}